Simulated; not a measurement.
{"formula": "Na2ScSbSe4", "space_group": "P2/m", "property": "spin–orbit splittings at the band edges", "method": {"name": "r²SCAN with spin–orbit coupling", "program": "dft", "known_error": "In our tests on 11 semiconductors with no atom heavier than tellurium, r²SCAN's split-off energies were typically 5% under the measured ones (in Carrier and Wei, arXiv:cond-mat/0403409), while its gaps are usually too narrow, and its spin splittings have had only one test against measurement (Sakano et al., arXiv:1205.3005)."}, "notes": ["The bands, and so the gap, were made self-consistent with spin–orbit coupling, with no atom moved.", "The crystal has an inversion, which with time reversal keeps every level twofold, so no band's spins are split.", "Coordinates of k are in the reciprocal axes of the conventional cell.", "The remaining notes are on the crystal's structure and ground state.", "The gap in r²SCAN+rVV10 is typically 20 to 30% too narrow, by our tests."], "values": {"r²SCAN_gap_without_the_coupling_eV": 1.51, "r²SCAN_gap_with_the_coupling_eV": 1.49, "valence_top_at": "zone-boundary point k = (0, 0.5, 0)", "conduction_bottom_at": "zone-boundary point k = (0, 0, 0.5)", "valence_spin_splitting_meV": 0, "valence_spin_splitting_coefficient_α_eV_Å": 0, "conduction_spin_splitting_meV": 0, "conduction_spin_splitting_coefficient_α_eV_Å": 0}, "structure": {"cell": {"a": 7.014, "b": 4.003, "c": 7.223, "beta": 108.49}, "sites": [["Na", "1a", 0, 0, 0], ["Na", "1e", 0.5, 0.5, 0], ["Sc", "1f", 0, 0.5, 0.5], ["Sb", "1g", 0.5, 0, 0.5], ["Se", "2m", 0.2309, 0, 0.7224], ["Se", "2n", 0.2436, 0.5, 0.2701]], "relaxed_in": "r²SCAN+rVV10", "starting_structure": "a calculated one from the Alexandria database"}, "ground_state": {"method": "r²SCAN+rVV10", "program": "dft", "energy_above_hull_meV_per_atom": 16, "magnetic_order": "none"}, "notes_on_the_results": {"notes": ["Without the coupling, neither edge is a threefold level that lies clear of the other bands, so no split-off energy is given."]}, "run_times": {"this_property": ["r²SCAN single point, 2 runs (8 atoms): 8 s (54 k-points) and 11 s (200 k-points) on 4 vCPUs.", "r²SCAN single point with band energies, 3 runs (8 atoms, 54 k-points): from 6 s (bands at 15 k-points) to 22 s (bands at 58 k-points) on 4 vCPUs, summing to 38 s.", "r²SCAN+SOC single point with band energies (8 atoms, 54 k-points, with a search for the band edges over many further k-points): 9 s on 16 vCPUs (Intel Xeon).", "Together these used 6.2 vCPU-minutes."]}}